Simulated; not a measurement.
{"formula": "TbPO4", "space_group": "I4_1/amd", "property": "point defect", "of": {"defect": "interstitial O"}, "method": {"name": "r²SCAN supercell at one k-point, searched from several starting structures in PBEsol, corrected for its size, and set against HSE06's band edges", "program": "VASP 6.6.1, with our DFT code for the band edges and the permittivity, and pydefect 0.10.1 for the correction"}, "notes": ["Charges from +2 to −2 were calculated, in a supercell of 72 atoms whose images lie 9.8 Å apart. There, at one mean-value k-point, away from Γ, VASP relaxed 16 defect structures with PBEsol, and then, with r²SCAN, the best at each charge that the defect held. A relaxation stops, often at its first step in the second functional, once it is predicted to gain under 4 meV more in the first or 8 meV in the second, and that gain is counted. One that runs out of steps may have up to 50 meV left. The size correction (after Kumagai and Oba) uses a static permittivity of 8.1 to 9.1 by axis.", "Aligned by the mean electrostatic potential, HSE06's valence-band top lies 0.82 eV below r²SCAN's, and its conduction-band bottom 0.34 eV above r²SCAN's, whose gap is 6.72 eV with the supercell's settings. The 4f electrons of Tb are held in the core, so any band edge, level or trapping that they would bring is left out. Unless it is said below, a deep level stays put while those edges move, so its depth changes by that edge's shift.", "A real Tb ion may take a hole itself, and turn tetravalent, so a state or level that has holes on other atoms may not be real.", "The remaining notes are on the crystal's structure and ground state.", "Tb is calculated as trivalent, with its 4f electrons held in the core, so their moment and levels are left out. Its PAW file is pslibrary's, regenerated with an added f projector that was set by agreement with VASP.", "Tb's filled 4f level can really lie above the anions' bands, and narrow the gap greatly.", "The gap in r²SCAN is usually too narrow, unless a real 4f level lies inside it."], "caution": "Some of these results are doubtful; see the notes after them.", "values": {"host_band_gap_eV": 7.88, "stable_charges": [1, 0, -1, -2], "transition_levels": [{"charges": "+1/0", "above_valence_band_eV": 1.07, "below_conduction_band_eV": 6.81}, {"charges": "0/-1", "above_valence_band_eV": 3.76, "below_conduction_band_eV": 4.12}, {"charges": "-1/-2", "above_valence_band_eV": 3.88, "below_conduction_band_eV": 4.0}], "formation_energy_with_fermi_level_at_valence_band_top_eV": {"+1": 2.41, "0": 3.48, "-1": 7.24, "-2": 11.12}, "formation_energy_with_fermi_level_in_mid_gap_eV": 3.24, "growth_for_these_energies": {"favours_the_defect": "most", "chemical_potentials_from_elements_at_0_K_eV": {"O": -1.1}, "in_equilibrium_with": ["O₂ gas at 1000 K and 1 bar"]}, "opposite_growth": {"chemical_potentials_from_elements_at_0_K_eV": {"O": -4.04}, "in_equilibrium_with": ["solid TbP from the Materials Project"], "adds_to_formation_energy_eV": 2.93}, "unpaired_electrons": {"+1": 1, "0": 0, "-1": 1, "-2": 0}, "capture_of_a_carrier": {"charge_before": -1, "captures": "electron", "zero_phonon_line_eV": 4.0, "relaxation_energy_eV": 2.14, "mean_phonon_energy_meV": 78, "huang_rhys_factor": 27.5, "classical_barrier_to_nonradiative_capture_eV": 0.4, "emission_peak_if_radiative_eV": 1.86, "emission_width_at_300_K_eV": 1.01}}, "structure": {"origin_choice": 2, "cell": {"a": 6.925, "c": 6.044}, "sites": [["Tb", "4a", 0, 0.75, 0.125], ["P", "4b", 0, 0.25, 0.375], ["O", "16h", 0, 0.0757, 0.2164]], "relaxed_in": "r²SCAN", "starting_structure": "a measured one from the Crystallography Open Database"}, "ground_state": {"method": "r²SCAN", "program": "our DFT code", "energy_above_hull_meV_per_atom": 0, "magnetic_order_without_4f_moments": "none"}, "notes_on_the_results": {"notes": ["At a charge of −2, it has 1 P at 1.61 Å and 1 Tb at 2.35 Å, and one O atom has moved 0.8 Å away from it. At a charge of −1, with one unpaired electron and 89% of the atoms' spin on two O, it has 1 P at 1.60 Å and 1 Tb at 2.41 Å, and one O atom has moved 0.9 Å away from it. At a charge of 0, it has 1 O at 1.51 Å. At a charge of +1, with one unpaired electron and 72% of the atoms' spin on two O, it has 1 O at 1.38 Å.", "At a charge of +2 it or the atoms near it can rearrange, but the best such structure that was found misses being stable by 0.05 eV where it comes nearest: it has 1 O at 1.38 Å.", "The competing phases have Tb only as trivalent, so a real phase with another valence could raise the defect's least cost. From its element at 0 K, whatever else that would form, it costs 1.10 eV less.", "At a charge of −1 the defect can capture an electron from the conduction-band bottom, which frees 4.00 eV. The atoms then move, by 3.9 amu^½ Å in mass-weighted distance, and give 2.14 eV to phonons, so the emission peaks at 1.86 eV. Of that relaxation, 0.46 eV is the correction for the cell's size, mostly for the ions' polarisation beyond it. The motion and its forces are only those within the cell. By the forces that set off that motion, the phonons' mean energy is 78 meV, and so the Huang–Rhys factor is 28. That makes the band 0.96 eV wide at half its height in the cold, and 1.01 eV at 300 K. The two states' parabolas cross 0.40 eV up, which is the classical barrier to capture without light. Any error in HSE06's gap passes into these energies. Stiff modes rule the phonons' mean energy, so the Huang–Rhys factor is a lower bound. The electron is taken from its band's edge, though by this method it first traps itself in this crystal, by 0.48 eV, which would lower the zero-phonon line by as much. In our tests in GaN, this method's emission peaks were 0.15 to 0.9 eV too low.", "These numbers aren't settled, and are only for information. With the Fermi level at the valence-band top, the formation energy came out at 2.45 eV at a charge of +2.", "O₂ is taken as no richer than at 1000 K and 1 bar, and all else is at 0 K. With the Fermi level less than 2.32 eV below the conduction-band bottom its energy is below zero, so it would form until it had pushed the Fermi level back.", "The charge −1 is stable by only 0.06 eV, which is within this method's error, so it may not be stable at all. Each charge's spin was chosen at a k-point that splits degenerate levels, and in PBEsol unless another came close there, so a higher one may be the true one. Only its likeliest places were calculated, so a lower one may have been missed. Only the nearest neighbours are listed, so longer bonds may be left out. HSE06 often makes so wide a gap too narrow, by a few tenths of an eV or, in the widest, by over 2 eV, so levels may lie further from one edge or both than is given, and one just inside the true gap may be missed. The edges' error also passes into the formation energies of charged states, and of those with a shallow or localised carrier.", "The remaining notes are on the crystal's structure and ground state.", "Only estimates put some other structures of this formula higher, so one may still be lower. They rest partly on a stored DFT result in VASP's r²SCAN, shifted by a fit to the scale of our DFT code's r²SCAN, and partly on a structure that a learned potential relaxed, and DFT didn't."], "on_the_method": {"known_error": "This sort of defect wasn't checked systematically, but donors' levels deeper than 0.1 eV were 0.4 eV from measured ones on average, and anion vacancies' 0.6 eV; formation energies were 0.5 eV off for Schottky and Frenkel pairs, nearly all in halides, and a like calculation of neutral oxygen vacancies was 0.8 eV off."}}, "run_times": {"this_property": ["Our DFT code, r²SCAN single point (12 atoms, 4×4×4 k-mesh): 8 s on 4 vCPUs (Intel Xeon).", "Our DFT code, HSE06 single point with band energies (12 atoms, 32 k-points, bands at 2 k-points): 18 s on 16 vCPUs (Intel Xeon).", "Our DFT code, r²SCAN single point with band energies (12 atoms, 5×5×5 k-mesh, bands at 4 k-points): 9 s on 4 vCPUs (Intel Xeon).", "Our DFT code, r²SCAN DFPT Γ-point phonons, permittivity and Born charges with their ground state (12 atoms, 4×4×4 k-mesh): 43 s on 16 vCPUs (AMD EPYC).", "pydefect, finite-size charge corrections, 17 runs: 2 to 3 s each on 4 vCPUs, summing to 35 s.", "Its runs, timed or not, include those on the perfect crystal, and any on an element, but not those behind its hull of competing phases."]}}